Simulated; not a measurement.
{"property": "hyperfine couplings of a paramagnetic defect, as ESR and ENDOR would see them", "host": "rock-salt MgO", "formula": "MgO", "defect": "Ga on a site of Mg", "symbol": "Ga_Mg", "charge": 0, "spin_S": "1/2", "method": "Every coupling is calculated by DFT, and not measured, in the plane-wave PAW program VASP 6.6.1 (a patched build), with the tensors as in Szász, Hornos, Marsman and Gali (Phys. Rev. B 88, 075202). Each is under its method's name: the screened hybrid HSE06; DD-PBE0, an unscreened hybrid with a share of 1/ε∞ = 0.333 of exact exchange (with ε∞ from r²SCAN in our DFT code); the meta-GGA r²SCAN; or the GGA PBEsol. With less exact exchange a trapped carrier tends to spread further. The cell has 160 sites, on r²SCAN's lattice from our DFT code, with the Γ point alone, a cutoff of 405 eV and the PAW files Ga_d_GW, Mg_pv and O. The starting structure and the spin came from an earlier search over sites, shapes and spins, in r²SCAN and HSE06 in our DFT code. HSE06 relaxed it at that spin, aiming at forces under 0.05 eV/Å. Each method was then made self-consistent at that one structure and spin, from HSE06's orbitals. The contact term includes VASP's perturbative term for the core's polarisation at O, which VASP finds with a GGA's potential in every method. It leaves out the frozen core's polarisation at Ga and Mg. The calculation is scalar-relativistic, with no spin–orbit coupling, and so has no g shift and no orbital term. It has no vibrations either. Nuclear spins, moments and abundances are from EasySpin's table, after Stone (IAEA INDC(NDS)-0658 and 0650).", "lab_check": "For nuclei other than transition-metal guests' own, the method passed its check against 73 measured couplings of 45 centres: HSE06's median error in a coupling's size was 7%, with 65 within 30%. DD-PBE0's was 7%, r²SCAN's 10% and PBEsol's 19%. HSE06's median error in 16 measured quadrupole couplings' sizes was 8%, and 58 of 71 centres had the point group of their source's model. Signs weren't checked, and many of the measured values were read from abstracts or from others' tables. Another 8 measured centres have no finished calculation.", "known_error": "In tests in HSE06 on a few centres, the largest coupling of the atom with the most spin changed by up to 7% in a cell twice as large (5 centres, in SiC, AlN, Si₃N₄ and HfO₂), by up to 3% with a higher cutoff and finer grids (9 centres), and by under 1% when relaxed further (10). In the first two of those tests, weaker couplings changed by up to 11% and 6%. All of those were at the Γ point. For five more centres in smaller cells of InGaZnO₄, In₂O₃ and ZnO, three of them at a mean-value point, the higher cutoff and finer grids changed none by over 4%. In narrower gaps the spin reaches further, and the errors are larger: for Se⁺ in Si, in PBEsol, 512 sites on a mesh changed the nearest Si's coupling by about 20%, and a weaker one by over a factor of two. Each PAW file was tested on a few small radicals or free ions, against all-electron X2C in PySCF in the same functional, with the coupling's operator by our own code. Each isotope below has VASP's error in a for the worst test with s-like spin, and for the worst with pure p or d spin, whose a comes from polarisation alone, where there was such a test. Those errors are percentages of the all-electron HSE06 value, and a positive one lies on the side away from zero. With p or d spin, much of r²SCAN's and PBEsol's difference from HSE06 in a is this error in the core's treatment, so b and the atoms' spins compare the functionals more fairly. The field gradients weren't tested in that way. Quadrupole couplings of B, Zn, Ga, Ge and In may be somewhat off. Searching 61 defects again, with three times the random moves, found a lower state at 7 of their 183 stable charges (4%).", "definitions": "Couplings are for H = S·A·I, with the state's whole spin S, and include the sign of the isotope's magnetic moment. The isotropic part a is the contact term. The axial part b is half of the dipolar principal value of largest size, so an axial tensor has a + 2b along its axis and a − b across it. At g = 2, 28.0 MHz splits a line by 1 mT. Vzz is the electric field gradient's principal value of largest size, and η is |Vxx − Vyy|/|Vzz|. In the methods other than HSE06, b and Vzz are from the principal values whose axes lie nearest to HSE06's. An atom's spin is the net spin, in electrons, of all the space that is nearer to it than to any other atom, so a vacancy's is shared among its neighbours. The parts by angular momentum are those within its PAW sphere, which misses much of a diffuse orbital and can take in some of a neighbour's. Places are in Å from the defect's middle. They and the axes are in the Cartesian frame of the primitive cell below. A small v is a vacancy.", "notes": ["In the search this charge was never the lowest, at any Fermi level in the gap, so it would be seen only out of equilibrium, as after light or irradiation."], "structure_in_HSE06": {"in_words": "One Ga lies on a 6-fold site of Mg, with 6 O at 2.16 to 2.19 Å.", "atoms_as_element_x_y_z_spin": ["Ga 0.00 0.00 0.00 0.38", "O 0.00 0.00 -2.16 0.08", "O 0.00 2.17 0.01 0.08", "O 2.17 0.00 0.01 0.08", "O -2.17 0.00 0.01 0.08", "O 0.00 -2.18 0.01 0.08", "O 0.00 0.00 2.19 0.08"]}, "spin_on_all_atoms_by_element": {"HSE06": {"Ga": 0.38, "Mg": 0.1, "O": 0.52}, "DD-PBE0": {"Ga": 0.4, "Mg": 0.09, "O": 0.52}, "r²SCAN": {"Ga": 0.38, "Mg": 0.11, "O": 0.52}, "PBEsol": {"Ga": 0.31, "Mg": 0.17, "O": 0.53}}, "isotopes": {"⁶⁹Ga": {"I": "3/2", "γ/2π_MHz/T": 10.248, "Q_barn": 0.171, "natural_abundance_percent": 60.108, "tests_on_radicals": {"with s-like spin": {"all_electron_a_in_HSE06_MHz": 1783, "VASP's_error_percent": {"HSE06": -1, "r²SCAN": -3, "PBEsol": 0}}, "with pure p spin": {"all_electron_a_in_HSE06_MHz": -310, "VASP's_error_percent": {"HSE06": 22, "r²SCAN": 31, "PBEsol": 5}}, "VASP's_error_in_b_in_HSE06_percent": -2}}, "¹⁷O": {"I": "5/2", "γ/2π_MHz/T": -5.774, "Q_barn": -0.0256, "natural_abundance_percent": 0.038, "tests_on_radicals": {"with s-like spin": {"all_electron_a_in_HSE06_MHz": -275, "VASP's_error_percent": {"HSE06": 3, "r²SCAN": 15, "PBEsol": 6}}, "with pure p spin": {"all_electron_a_in_HSE06_MHz": -58.8, "VASP's_error_percent": {"HSE06": 5, "r²SCAN": 69, "PBEsol": 19}}, "VASP's_error_in_b_in_HSE06_percent": 2}}, "²⁵Mg": {"I": "5/2", "γ/2π_MHz/T": -2.608, "Q_barn": 0.199, "natural_abundance_percent": 10.0, "tests_on_radicals": {"with s-like spin": {"all_electron_a_in_HSE06_MHz": -177, "VASP's_error_percent": {"HSE06": 0, "r²SCAN": -6, "PBEsol": 0}}, "VASP's_error_in_b_in_HSE06_percent": 1}}}, "about_the_shells": "No symmetry was imposed on the runs. The approximate point group has those of the crystal's operations that keep the nearby atoms within 0.07 Å (0.2 Å in a flexible network, if its bonds match), and the main spins and their couplings within 15%, in HSE06 or on a mesh if one was run. Spins and tensors are averaged over it, since the supercell and its k-point often have less symmetry than the defect. Where they split like nuclei by more than that, the group found is too low. A shell is the nuclei of one element that lie about as far from the defect's middle and whose principal values match within about 5% of the largest, by symmetry or by chance. Its values are their mean, and its place, neighbours and axis are those of one of them. Only the defect's own atoms, those with the most spin and the most strongly coupled are given, and none that lies nearly as close to the defect's image in the next cell. The values are for one frozen structure, whose spin can be gathered on fewer atoms than ESR finds. A real centre that hops or tunnels between like distortions shows their average, and one on another of the host's sites may differ.", "approximate_point_group": "Oh", "shells": [{"nucleus": "⁶⁹Ga", "count": 1, "role": "the defect's own and the one with the most spin in HSE06", "place_Å": "0.00 0.00 0.00", "neighbours": "6 O at 2.16 to 2.19 Å", "spin_on_each_atom": {"HSE06": 0.383, "DD-PBE0": 0.398, "r²SCAN": 0.375, "PBEsol": 0.309}, "spin_in_its_sphere_in_HSE06": {"s": 0.391, "p": 0.007, "d": -0.003}, "isotropic_a_MHz": {"HSE06": 8206, "DD-PBE0": 8649, "r²SCAN": 8013, "PBEsol": 6500}, "axial_b_MHz": {"HSE06": 0.0, "DD-PBE0": 0.0, "r²SCAN": 0.0, "PBEsol": 0.0}, "principal_values_in_HSE06_MHz": [8206, 8206, 8206], "quadrupole_coupling_eQVzz/h_MHz": {"HSE06": 0.0, "DD-PBE0": 0.0, "r²SCAN": 0.0, "PBEsol": 0.0}}, {"nucleus": "¹⁷O", "count": 6, "place_Å": "0.00 0.00 2.19", "from_the_nearest_atom_with_the_most_spin_Å": 2.19, "neighbours": "5 Mg at 2.06 to 2.11 Å and 1 Ga at 2.19 Å", "spin_on_each_atom": {"HSE06": 0.076, "DD-PBE0": 0.077, "r²SCAN": 0.074, "PBEsol": 0.07}, "spin_in_its_sphere_in_HSE06": {"s": 0.013, "p": 0.05}, "isotropic_a_MHz": {"HSE06": -123, "DD-PBE0": -127, "r²SCAN": -123, "PBEsol": -109}, "core's_part_of_a_in_HSE06_MHz": 6.59, "axial_b_MHz": {"HSE06": -10.8, "DD-PBE0": -11.2, "r²SCAN": -10.4, "PBEsol": -9.2}, "principal_values_in_HSE06_MHz": [-145, -113, -113], "axis_of_b_in_HSE06": "0.00 0.00 1.00", "quadrupole_coupling_eQVzz/h_MHz": {"HSE06": -1.13, "DD-PBE0": -1.04, "r²SCAN": -1.23, "PBEsol": -1.47}, "η_in_HSE06": 0.0}, {"nucleus": "²⁵Mg", "count": 6, "place_Å": "0.00 0.00 4.24", "from_the_nearest_atom_with_the_most_spin_Å": 4.24, "neighbours": "6 O at 2.06 to 2.11 Å", "spin_on_each_atom": {"HSE06": 0.009, "DD-PBE0": 0.009, "r²SCAN": 0.009, "PBEsol": 0.01}, "spin_in_its_sphere_in_HSE06": {"s": 0.003, "p": 0.002, "d": 0.001}, "isotropic_a_MHz": {"HSE06": -7.04, "DD-PBE0": -6.48, "r²SCAN": -7.2, "PBEsol": -8.7}, "axial_b_MHz": {"HSE06": -0.32, "DD-PBE0": -0.33, "r²SCAN": -0.33, "PBEsol": -0.27}, "principal_values_in_HSE06_MHz": [-7.68, -6.72, -6.72], "axis_of_b_in_HSE06": "0.00 0.00 1.00", "quadrupole_coupling_eQVzz/h_MHz": {"HSE06": -2.12, "DD-PBE0": -2.2, "r²SCAN": -2.08, "PBEsol": -1.55}, "η_in_HSE06": 0.0}, {"nucleus": "¹⁷O", "count": 24, "place_Å": "0.00 4.21 2.12", "from_the_nearest_atom_with_the_most_spin_Å": 4.71, "neighbours": "6 Mg at 2.10 to 2.11 Å", "spin_on_each_atom": {"HSE06": 0.002, "DD-PBE0": 0.002, "r²SCAN": 0.002, "PBEsol": 0.003}, "spin_in_its_sphere_in_HSE06": {"s": 0.001, "p": 0.001}, "isotropic_a_MHz": {"HSE06": -5.25, "DD-PBE0": -4.35, "r²SCAN": -6.15, "PBEsol": -9.29}, "core's_part_of_a_in_HSE06_MHz": -0.01, "axial_b_MHz": {"HSE06": -0.21, "DD-PBE0": -0.22, "r²SCAN": -0.22, "PBEsol": -0.19}, "principal_values_in_HSE06_MHz": [-5.67, -5.06, -5.02], "axis_of_b_in_HSE06": "0.00 0.75 0.66", "quadrupole_coupling_eQVzz/h_MHz": {"HSE06": 0.12, "DD-PBE0": 0.13, "r²SCAN": 0.12, "PBEsol": 0.09}}, {"nucleus": "¹⁷O", "count": 8, "place_Å": "-2.10 2.10 2.11", "from_the_nearest_atom_with_the_most_spin_Å": 3.64, "neighbours": "6 Mg at 2.10 to 2.11 Å", "spin_on_each_atom": {"HSE06": 0.001, "DD-PBE0": 0.001, "r²SCAN": 0.001, "PBEsol": 0.002}, "spin_in_its_sphere_in_HSE06": {"s": 0.001}, "isotropic_a_MHz": {"HSE06": -4.86, "DD-PBE0": -4.05, "r²SCAN": -5.26, "PBEsol": -8.31}, "core's_part_of_a_in_HSE06_MHz": -0.1, "axial_b_MHz": {"HSE06": -0.22, "DD-PBE0": -0.23, "r²SCAN": -0.18, "PBEsol": -0.18}, "principal_values_in_HSE06_MHz": [-5.3, -4.64, -4.64], "axis_of_b_in_HSE06": "0.58 -0.58 -0.58", "quadrupole_coupling_eQVzz/h_MHz": {"HSE06": 0.01, "DD-PBE0": 0.01, "r²SCAN": 0.01, "PBEsol": -0.01}}, {"nucleus": "²⁵Mg", "count": 12, "place_Å": "2.11 2.11 0.01", "from_the_nearest_atom_with_the_most_spin_Å": 2.99, "neighbours": "6 O at 2.10 to 2.11 Å", "spin_on_each_atom": {"HSE06": 0.001, "DD-PBE0": 0.001, "r²SCAN": 0.001, "PBEsol": 0.002}, "isotropic_a_MHz": {"HSE06": -0.86, "DD-PBE0": -0.62, "r²SCAN": -0.9, "PBEsol": -1.78}, "axial_b_MHz": {"HSE06": -0.09, "DD-PBE0": -0.09, "r²SCAN": -0.08, "PBEsol": -0.08}, "principal_values_in_HSE06_MHz": [-1.04, -0.8, -0.75], "axis_of_b_in_HSE06": "0.71 0.71 0.00", "quadrupole_coupling_eQVzz/h_MHz": {"HSE06": 0.98, "DD-PBE0": 0.97, "r²SCAN": 1.04, "PBEsol": 1.0}, "η_in_HSE06": 0.25}, {"nucleus": "²⁵Mg", "count": 12, "place_Å": "4.21 -4.21 0.01", "from_the_nearest_atom_with_the_most_spin_Å": 5.95, "neighbours": "6 O at 2.10 Å", "spin_on_each_atom": {"HSE06": 0.001, "DD-PBE0": 0.001, "r²SCAN": 0.001, "PBEsol": 0.002}, "isotropic_a_MHz": {"HSE06": -0.98, "DD-PBE0": -0.76, "r²SCAN": -1.16, "PBEsol": -2.0}, "axial_b_MHz": {"HSE06": -0.02, "DD-PBE0": -0.02, "r²SCAN": -0.02, "PBEsol": -0.02}, "principal_values_in_HSE06_MHz": [-1.02, -0.96, -0.96], "quadrupole_coupling_eQVzz/h_MHz": {"HSE06": -0.16, "DD-PBE0": -0.16, "r²SCAN": -0.16, "PBEsol": -0.13}}, {"nucleus": "²⁵Mg", "count": 24, "place_Å": "2.10 2.10 4.21", "from_the_nearest_atom_with_the_most_spin_Å": 5.16, "neighbours": "6 O at 2.10 to 2.11 Å", "spin_on_each_atom": {"HSE06": 0.001, "DD-PBE0": 0.0, "r²SCAN": 0.001, "PBEsol": 0.001}, "isotropic_a_MHz": {"HSE06": -0.5, "DD-PBE0": -0.36, "r²SCAN": -0.63, "PBEsol": -1.22}, "axial_b_MHz": {"HSE06": -0.03, "DD-PBE0": -0.03, "r²SCAN": -0.03, "PBEsol": -0.03}, "principal_values_in_HSE06_MHz": [-0.56, -0.47, -0.46], "quadrupole_coupling_eQVzz/h_MHz": {"HSE06": 0.17, "DD-PBE0": 0.16, "r²SCAN": 0.17, "PBEsol": 0.17}}], "agreement_between_methods": {"about": "Each is against HSE06. The overlap is 1 − Σ|s − s′|/Σ(|s| + |s′|) over all atoms, and is 1 where their spins are the same. The counts and the mean are over the shells above that have a principal value of 5 MHz or more in HSE06, and the mean is of the changes' sizes, in the principal value whose axis lies nearest to that of HSE06's largest.", "DD-PBE0": {"overlap_of_the_atoms'_spins": 0.98, "shells_with_the_same_sign_of_a": "5 of 5", "same_strongest_shell": true, "mean_change_in_the_largest_principal_value_percent": 9}, "r²SCAN": {"overlap_of_the_atoms'_spins": 0.98, "shells_with_the_same_sign_of_a": "5 of 5", "same_strongest_shell": true, "mean_change_in_the_largest_principal_value_percent": 6}, "PBEsol": {"overlap_of_the_atoms'_spins": 0.89, "shells_with_the_same_sign_of_a": "5 of 5", "same_strongest_shell": true, "mean_change_in_the_largest_principal_value_percent": 37}}, "host_crystal": {"space_group": "Fm-3m", "primitive_cell_Å": ["2.1019 -2.1019 0.0000", "-2.1019 0.0000 -2.1019", "2.1019 2.1019 0.0000"], "supercell_matrix": [[1, 4, 5], [-1, -2, 3], [3, -2, -1]], "nearest_image_Å": 12.6}, "run_times": ["a rough start in PBEsol or PBEsol+U, an HSE06 relaxation, and the couplings in HSE06 and then in the three other methods, in VASP (160 atoms): 5,775 s on 16 vCPUs (AMD EPYC)."]}